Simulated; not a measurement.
{"formula": "Ba3Ag2Zn2P4", "space_group": "P-3m1", "property": "Seebeck coefficient against doping and temperature", "of": {"carriers": "holes"}, "method": {"name": "Boltzmann equation at a constant relaxation time, on r²SCAN's bands with spin–orbit coupling and without rVV10", "program": "The DFT code and BoltzTraP2 26.3.1", "known_error": "In our tests on six undoped semimetals at 300 K, it had the wrong sign in four, and missed the measured coefficients by 9 to 177 μV/K. In later tests with the DFT code on ScAs and WSi₂, whose bands overlap by over 1 eV, it had the right signs, and missed their small coefficients by up to 7 μV/K. Our only test on a doped crystal whose bands overlap by over 0.1 eV in r²SCAN was Cu₃SbSe₄, which is really a semiconductor, and there it missed measured coefficients by up to 340 μV/K."}, "notes": ["BoltzTraP2 interpolated the bands from 405 k-points that symmetry leaves distinct, and misses further points near the edges by about 2 meV.", "Each mass is that of one parabolic band with as many holes and the same conductivity or Seebeck coefficient. Those are of the holes alone, and count the undoped crystal's own among them.", "While one sign of carrier conducts, the coefficient depends on how the relaxation time changes with energy, and not on its length. The second set of values has scattering in proportion to the density of states, which in doped crystals missed measurements by more, nearly always falling short, and sometimes had the wrong sign. Among undoped semimetals it had the measured sign in CoSi, NbP, NbAs, TaAs and ScAs, but on r²SCAN's bands not in Fe₂VAl.", "Doping only moves the Fermi level in the static crystal's bands, which is crude at 10²¹ per cm³. Phonon drag and polarons are left out, and whether the crystal can be so doped or so heated isn't calculated."], "caution": "Some of these results are doubtful; see the notes after them.", "structure": {"cell": {"a": 4.35, "c": 16.264}, "sites": [["Ba", "1a", 0, 0, 0], ["Ba", "2c", 0, 0, 0.2795], ["Ag", "2d", "1/3", "2/3", 0.1402], ["Zn", "2d", "1/3", "2/3", 0.5554], ["P", "2d", "1/3", "2/3", 0.405], ["P", "2d", "1/3", "2/3", 0.8609]], "relaxed_in": "r²SCAN+rVV10", "starting_structure": "a calculated one from the Open Quantum Materials Database"}, "values": {"net_doping_per_cm3": [1e+18, 1e+19, 1e+20, 1e+21], "seebeck_coefficient_microvolt_per_K": {"300 K": [-1, 2, 17, 23], "600 K": [8, 11, 34, 42], "900 K": [5, 8, 35, 57]}, "seebeck_coefficient_with_scattering_by_density_of_states_microvolt_per_K": {"300 K": [-17, -13, 9, 18], "600 K": [-29, -27, -2, 27], "900 K": [-17, -17, -8, 29]}, "seebeck_coefficient_by_axis_microvolt_per_K": {"a": {"300 K": [-2, 1, 17, 23], "600 K": [8, 10, 34, 42], "900 K": [5, 9, 36, 58]}, "c": {"300 K": [61, 57, 12, 3], "600 K": [50, 48, 14, 8], "900 K": [-43, -39, -24, 9]}}, "conductivity_over_relaxation_time_1e18_per_ohm_m_s": {"300 K": [13, 13, 15, 53], "600 K": [15, 15, 16, 52], "900 K": [17, 17, 19, 51]}, "conductivity_over_relaxation_time_by_axis_1e18_per_ohm_m_s": {"a": {"300 K": [20, 20, 22, 79], "600 K": [22, 22, 24, 78], "900 K": [26, 26, 28, 77]}, "c": {"300 K": [0.53, 0.56, 0.77, 0.34], "600 K": [0.48, 0.5, 0.61, 0.35], "900 K": [0.53, 0.53, 0.54, 0.37]}}, "undoped_seebeck_coefficient_microvolt_per_K": {"300 K": -2, "600 K": 8, "900 K": 5}, "undoped_seebeck_coefficient_with_scattering_by_density_of_states_microvolt_per_K": {"300 K": -18, "600 K": -29, "900 K": -18}, "undoped_seebeck_coefficient_by_axis_microvolt_per_K": {"a": {"300 K": -3, "600 K": 8, "900 K": 5}, "c": {"300 K": 62, "600 K": 50, "900 K": -43}}, "undoped_conductivity_over_relaxation_time_1e18_per_ohm_m_s": {"300 K": 13, "600 K": 15, "900 K": 17}, "undoped_conductivity_over_relaxation_time_by_axis_1e18_per_ohm_m_s": {"a": {"300 K": 20, "600 K": 22, "900 K": 26}, "c": {"300 K": 0.53, "600 K": 0.48, "900 K": 0.53}}, "undoped_carriers_of_each_sign_per_cm3": {"300 K": 3.4e+19, "600 K": 5.7e+19, "900 K": 9e+19}, "fermi_level_below_the_valence_band_top_eV": {"300 K": [0.1, 0.1, 0.16, 0.51], "600 K": [0.09, 0.1, 0.16, 0.51], "900 K": [0.09, 0.1, 0.15, 0.5]}, "conductivity_mass_in_electron_masses": {"300 K": [0.14, 0.15, 0.21, 0.53], "600 K": [0.21, 0.22, 0.26, 0.54], "900 K": [0.28, 0.29, 0.32, 0.55]}, "seebeck_mass_in_electron_masses": {"300 K": [0.47, 0.47, 0.29, 0.77], "600 K": [0.43, 0.42, 0.41, 0.71], "900 K": [0.45, 0.45, 0.46, 0.66]}, "highest_power_factor_over_relaxation_time_1e10_W_per_m_K2_s": {"300 K": 4.1, "600 K": 10, "900 K": 18}, "doping_at_that_power_factor_per_cm3": {"300 K": 8e+20, "600 K": 8e+20, "900 K": 8e+20}, "seebeck_coefficient_at_that_power_factor_microvolt_per_K": {"300 K": 31, "600 K": 49, "900 K": 63}, "overlap_of_these_bands_eV": 0.12}, "ground_state": {"method": "r²SCAN+rVV10", "program": "dft", "energy_above_hull_meV_per_atom": 55, "magnetic_order": "none"}, "notes_on_the_results": {"notes": ["The undoped crystal's own electrons and holes change the coefficient by 10 μV/K or more up to 10²⁰ per cm³ at 300 K, up to 10²⁰ at 600 K and up to 10²⁰ at 900 K, and the second set's often at heavier doping and lower temperature too. Those values, of which some even have their sign reversed, hang on the overlap, and on giving electrons and holes the same relaxation time. r²SCAN can close a real gap.", "The bands have an overlap of 0.12 eV, against an overlap of 0.13 eV without spin–orbit coupling. A narrow gap or an overlap can change much with the method, and these results with it.", "Within 0.3 eV of their top, the valence bands have maxima at Γ (one valley) and at a point near k = (0, 0.06, 0.08) (6 valleys, 0.11 eV lower). Here k is in the reciprocal axes of the conventional cell. Valleys with a barrier of under 15 meV between them count as one.", "If the real crystal has a gap, even HSE06 may leave it too narrow or closed, since the structure was relaxed without one, which can move the bonds that set it.", "The undoped values hang on the overlap, and the coefficient above all on the assumption that electrons and holes have the same relaxation time. At 600 and 900 K the two sets disagree even in its sign, so the bands alone don't settle it.", "The values without an axis are for grains of all orientations side by side. It can conduct under 5% as well along c as it does at best, so the coefficient there is of little use, and a few carriers of the other sign can set it.", "The highest power factor is sought among the dopings of 10¹⁷ to 10²¹ per cm³ that give the coefficient the carriers' own sign, and leave the Fermi level within 0.5 eV of the overlap. At 300, 600 and 900 K its coefficient is under 100 μV/K in size, so the carriers' own conduction of heat would leave a poor thermoelectric.", "The remaining notes are on the crystal's structure and ground state.", "The ground state's bands, in r²SCAN+rVV10, touch or overlap only slightly, and that functional can close a real gap."]}, "run_times": {"this_property": ["r²SCAN single point, 2 runs (11 atoms): 8 s (36 k-points) and 22 s (441 k-points) on 4 vCPUs (AMD EPYC).", "r²SCAN single point with band energies, 2 runs (11 atoms, 225 k-points): 14 s (bands at 111 k-points) and 23 s (bands at 388 k-points) on 16 vCPUs (AMD EPYC).", "r²SCAN single point with band energies, 2 runs (11 atoms, 225 k-points): 12 s (bands at 19 k-points) and 15 s (bands at 21 k-points) on 4 vCPUs (AMD EPYC).", "r²SCAN+SOC single point with band energies, 4 runs (11 atoms, 225 k-points): from 12 s (bands at 27 k-points) to 87 s (bands at 214 k-points) on 16 vCPUs, summing to 3.5 min.", "BoltzTraP2, band interpolation and Boltzmann transport (11 atoms, 9 bands, 405 irreducible k-points): 14 s on 4 vCPUs (AMD EPYC).", "BoltzTraP2, band interpolation and search for valleys (11 atoms, 9 bands, 405 irreducible k-points): 11 s on 4 vCPUs (AMD EPYC).", "Together these used 71 vCPU-minutes."]}}